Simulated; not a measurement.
{"reaction": "SiMe3(OMe) → SiMe3 + OMe", "what": "Loss of OMe from methoxytrimethylsilane as a radical, in the gas", "ligands": {"Me": "methyl", "OMe": "methoxo"}, "about": "Each species is calculated as one uncharged molecule in vacuum, in its lowest form found, whatever its form in a real solid, liquid or vapour. Molecules are chosen to fill series, and some have never been made.", "series": ["Loss of OMe from MMe3(OMe) as a radical, in the gas", "Loss of X from SiMe3X as a radical, in the gas", "Loss of OMe from Si(OMe)Z3 as a radical, in the gas", "Loss of OMe from Si(OMe)ₙMe₄₋ₙ as a radical, in the gas"], "method": {"program": "The DFT code, in Gaussian basis sets, with all electrons and scalar relativity (X2C).", "structures": "Shapes, conformers and spins were searched with the learned potential OrbMol-v2. The lowest few of each spin were then relaxed in PBE0-D3(BJ), which also gave the harmonic vibrations. That used x2c-TZVPPall on C and H, and the energies' basis on other atoms.", "energies": "Single points on those structures, each with a search for lower electronic states, in x2c-TZVPPall (quadruple zeta from K on) with added diffuse functions, and with no counterpoise correction. Open shells are unrestricted, and so is a singlet where that lowers it. Each species has the spin that is lowest in ωB97M-V, which is the main method. ωB97M(2) is a double hybrid.", "CCSD(T)": "On restricted Hartree–Fock orbitals, in x2c-TZVPPall, plus MP2's change on going to x2c-QZVPPall with added diffuse functions. Hf to Hg instead have cc-pwCVTZ-PP and cc-pwCVQZ-PP, with core potentials. The valence is correlated, with any shells just under it, and the rest is frozen. It isn't extrapolated to a complete basis.", "thermal_terms": "An ideal gas at 1 bar, of rigid rotors with PBE0-D3(BJ)'s unscaled harmonic vibrations. The entropy of modes under about 100 cm⁻¹ is damped by Grimme's formula. Only one conformer counts, so entropies and free energies of floppy molecules are rough. All the methods share these terms, and the spin–orbit shift.", "charges_and_bond_orders": "Intrinsic charges and spin populations come from the DFT code's own form of intrinsic atomic orbitals, and bond orders are Wiberg–Mayer indices in similar orbitals.", "spin_orbit_coupling": "Only degenerate radicals' first-order lowering is counted, from their PBE0 orbitals, or for a free atom from the DFT code's built-in PBE atom."}, "check_against_measurements": "This reaction counts as unchecked, as the check had too few cases like it. On 36 measured main-group bond enthalpies (nearly all to H, halogens or alkyls, and none of them to Ga or In), ωB97M-V is off by a mean of 10 kJ/mol (3.1%), and passes the marks that were set beforehand.", "check_of_the_search": "Of 139 random reactions that were searched again, with 2.5 times the effort and other random starts, 0 of 263 species and 2 of 32 saddles came out over 4 kJ/mol lower. The largest fall in a barrier was 41 kJ/mol (13%). The reaction enthalpies moved by a mean of 0.1 kJ/mol (0.04%). That leaves out 1 whose repeat hadn't ended.", "products_less_reactants": {"enthalpy_at_298_K_kJ_per_mol": {"ωB97M-V": 492.1, "PBE0-D3(BJ)": 458.9, "r²SCAN-D4": 455.4, "ωB97M(2)": 493.7, "CCSD(T)": 494.7}, "agreement": "The 5 values agree on its sign. They span 39 kJ/mol, or 8% of ωB97M-V's.", "its_parts_kJ_per_mol": {"ωB97M-V electronic energy": 508.8, "spin–orbit shift": -0.8, "PBE0-D3(BJ) zero-point energy": -18.7, "heating to 298 K": 2.7}, "PBE0-D3(BJ)_entropy_at_298_K_J_per_mol_K": 165, "ωB97M-V_Gibbs_energy_at_1_bar_kJ_per_mol": {"298 K": 443, "500 K": 408, "700 K": 373}, "D3(BJ)_dispersion's_part_of_PBE0's_value_kJ_per_mol": 8.8}, "the_broken_bond_in_PBE0-D3(BJ)": {"ligand": "OMe", "distances_Å": {"Si–O": 1.656}, "bond_order": 0.77, "relaxed_force_constant_N_per_m": 433, "ligand's_intrinsic_charge_e": -0.47, "ligand's_Bader_charge_e": -0.84, "electronic_energy_to_part_the_unrelaxed_fragments_kJ_per_mol": 480, "their_relaxation_afterwards_kJ_per_mol": {"the rest": -1, "the ligand": -5}}, "ceilings_on_the_rate": {"method": "A rough ceiling, as no path was searched: the equilibrium constant, times the rate at which the two products would rejoin if every collision of hard spheres 5 Å across did so, and at most kT/h. A barrier to rejoining, a change of spin or the need to line up makes the real rate lower, perhaps by powers of ten. It's the forward rate alone, in the high-pressure limit, so a small molecule at a reactor's pressure can be far slower, and a surface far faster. The rates aren't checked against measurements, and an error of 10 kJ/mol changes one 8-fold at 300 °C. The methods share their entropies, whose error can be tenfold too, and isn't in the spread.", "200 °C": {"log10_of_the_rate_per_s": {"ωB97M-V": -35.6, "PBE0-D3(BJ)": -32.0, "r²SCAN-D4": -31.6, "ωB97M(2)": -35.8, "CCSD(T)": -35.9}, "spread_across_methods_in_powers_of_ten": 4.3, "in_ωB97M-V": {"set_by": "the products' parting", "ΔH_kJ_per_mol": 491, "log10_of_the_prefactor_of_exp(−ΔH/RT)_per_s": 18.6}}, "300 °C": {"log10_of_the_rate_per_s": {"ωB97M-V": -26.2, "PBE0-D3(BJ)": -23.1, "r²SCAN-D4": -22.8, "ωB97M(2)": -26.3, "CCSD(T)": -26.4}, "spread_across_methods_in_powers_of_ten": 3.6, "in_ωB97M-V": {"set_by": "the products' parting", "ΔH_kJ_per_mol": 491, "log10_of_the_prefactor_of_exp(−ΔH/RT)_per_s": 18.6}}, "400 °C": {"log10_of_the_rate_per_s": {"ωB97M-V": -19.5, "PBE0-D3(BJ)": -16.9, "r²SCAN-D4": -16.7, "ωB97M(2)": -19.6, "CCSD(T)": -19.7}, "spread_across_methods_in_powers_of_ten": 3.0, "in_ωB97M-V": {"set_by": "the products' parting", "ΔH_kJ_per_mol": 490, "log10_of_the_prefactor_of_exp(−ΔH/RT)_per_s": 18.5}}}, "species": [{"species": "SiMe3(OMe)", "name": "methoxytrimethylsilane", "formula": "C4H12OSi", "spin": "singlet", "starts_relaxed": {"by the learned potential": 24, "by DFT, until clearly higher": 1}, "in_PBE0-D3(BJ)": {"bonds_to_the_centre": [{"ligand": "Me", "count": 2, "distances_Å": {"Si–C": 1.871}, "bond_order": 0.85, "relaxed_force_constant_N_per_m": 284, "ligand's_intrinsic_charge_e": -0.32}, {"ligand": "Me", "count": 1, "distances_Å": {"Si–C": 1.861}, "bond_order": 0.89, "relaxed_force_constant_N_per_m": 298, "ligand's_intrinsic_charge_e": -0.3}, {"ligand": "OMe", "count": 1, "distances_Å": {"Si–O": 1.656}, "bond_order": 0.77, "relaxed_force_constant_N_per_m": 433, "ligand's_intrinsic_charge_e": -0.47}], "angles_degrees": {"C–Si–C": [109, 111], "C–Si–O": [105, 110]}, "centre's_charge_e": {"intrinsic": 1.39, "Bader": 2.96}, "dipole_moment_D": 1.01, "highest_filled_level_eV": -7.61, "orbital_gap_eV": 7.37, "zero_point_energy_kJ_per_mol": 401.6, "entropy_at_298_K_J_per_mol_K": 405, "strongest_harmonic_infrared_bands_[cm⁻¹,km/mol]": [[860, 217], [887, 164], [1150, 191], [1214, 81], [1273, 102]], "atoms_Å": "Si 0.000 0.000 0.000; C 1.612 0.028 -0.948; H 2.396 -0.507 -0.406; H 1.951 1.056 -1.100; H 1.510 -0.431 -1.934; C 0.201 0.757 1.688; H 0.955 0.220 2.266; H -0.738 0.722 2.243; H 0.512 1.802 1.614; C -1.314 0.892 -0.988; H -2.275 0.872 -0.471; H -1.452 0.443 -1.975; H -1.037 1.938 -1.142; C -0.726 -2.484 -0.745; O -0.466 -1.564 0.281; H -1.550 -2.156 -1.389; H -1.007 -3.437 -0.294; H 0.155 -2.653 -1.375"}}, {"species": "SiMe3", "name": "trimethylsilicon", "formula": "C3H9Si", "spin": "doublet", "⟨S²⟩_in_ωB97M-V": 0.751, "starts_relaxed": {"by the learned potential": 16, "by DFT, until clearly higher": 1}, "in_PBE0-D3(BJ)": {"bonds_to_the_centre": [{"ligand": "Me", "count": 3, "distances_Å": {"Si–C": 1.879}, "bond_order": 0.93, "relaxed_force_constant_N_per_m": 273, "ligand's_intrinsic_charge_e": -0.28}], "angles_degrees": {"C–Si–C": [110]}, "centre's_charge_e": {"intrinsic": 0.85, "Bader": 2.1}, "centre's_intrinsic_spin_population": 0.89, "dipole_moment_D": 0.73, "highest_filled_level_eV": -5.2, "orbital_gap_eV": 3.71, "zero_point_energy_kJ_per_mol": 287.4, "entropy_at_298_K_J_per_mol_K": 337, "strongest_harmonic_infrared_bands_[cm⁻¹,km/mol]": [[725, 30], [860, 192], [1261, 46], [3029, 30], [3112, 22]], "atoms_Å": "Si 0.000 0.000 0.000; C 0.054 0.152 1.872; H -0.564 -0.611 2.349; H 1.072 0.048 2.250; H -0.323 1.133 2.182; C 1.090 1.308 -0.794; H 0.731 2.309 -0.529; H 1.080 1.225 -1.882; H 2.124 1.222 -0.457; C -1.767 0.159 -0.618; H -2.412 -0.603 -0.177; H -2.173 1.140 -0.350; H -1.819 0.059 -1.704"}}, {"species": "OMe", "name": "methoxyl radical", "formula": "CH3O", "smiles": "C[O]", "spin": "doublet", "⟨S²⟩_in_ωB97M-V": 0.754}], "run_times": ["search over shapes, conformers and spins, with the learned potential OrbMol-v2, 3 runs (5 to 18 atoms): 16 to 42 s each on 4 vCPUs (AMD EPYC).", "PBE0-D3(BJ) relaxations and vibrations, in the DFT code (18 atoms): 28 s on 8 vCPUs (AMD EPYC).", "single points in four functionals, with PBE0's charges and bond orders, in the DFT code (18 atoms): 45 s on 8 vCPUs (AMD EPYC).", "PBE0-D3(BJ) relaxations and vibrations, in the DFT code, 2 runs (5 to 13 atoms): 26 to 30 s each on 4 vCPUs (AMD EPYC).", "single points in four functionals, with PBE0's charges and bond orders, in the DFT code, 2 runs (5 to 13 atoms): 17 to 47 s each on 4 vCPUs (AMD EPYC).", "CCSD(T) in a triple-zeta basis, and MP2 in a quadruple-zeta one, in the DFT code, 2 runs (13 to 18 atoms): 43 to 84 s each on 16 vCPUs (AMD EPYC).", "CCSD(T) in a triple-zeta basis, and MP2 in a quadruple-zeta one, in the DFT code (5 atoms): 16 s on 4 vCPUs (AMD EPYC).", "PBE0-D3(BJ) single points of the two unrelaxed fragments, in the DFT code (13 atoms): 4 s on 4 vCPUs (AMD EPYC)."]}